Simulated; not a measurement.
{"step": "CH3C(O)NC* + O* → CH2C(O)NC* + OH*", "face": "Ru(10-15)", "about": "Part of a network of reactions for the thermal atomic layer deposition of Ru on itself. The slab was cut from the crystal at rev-vdW-DF2's lattice (a = 2.711, c = 4.276 Å), and is 7.2 Å thick, with its lowest 50% of atoms held. It has narrow (0001) terraces, between steps of both close-packed sorts. In rev-vdW-DF2's tests of this slab with Cl, CO and an adatom, a finer k-mesh than the energies' moved an energy of adsorption by up to 0.01 eV (0.6%), a wider cell (where the site was the same) by 0.01 eV (0.6%), and more held layers by 0.13 eV (7.0%), where the percentages are of those energies' mean size.", "method": "Plane-wave PAW DFT in our DFT code. rev-vdW-DF2 made the structures and vibrations, from starts that learned potentials proposed, and r²SCAN+rVV10, optB88-vdW and RPBE are single points on those structures. optB88-vdW is close kin to rev-vdW-DF2, so their agreement shows little, and RPBE has no dispersion, so it binds large fragments too weakly. A star marks what is adsorbed. Each fragment is alone in its cell on a clean face, where a film that grows is crowded and rough. Energies are electronic, with no zero-point energy unless they say so. The slab is Ru80, with its lowest 40 atoms held, in a cell of 1.35 nm² by 25 Å, with a dipole correction. Its k-mesh is 2×2 shifted for structures and 3×3 for energies, which are extrapolated from a Gaussian smearing of 0.2 eV. Each energy had a search for lower electronic states. rev-vdW-DF2's also tested for a magnet, and the other methods have spin only where it found one. Wavenumbers are with the slab held still, so by the reduced mass the stretch of a bond to one of its atoms is too low, by up to about half where that atom is much the lighter. Reactants and products are each at their lowest found, and apart, from runs that aren't among those timed here. Atoms count as bonded within 1.22 times the sum of their covalent radii plus 0.1 Å, and hollows of different stacking aren't told apart.", "search": "The learned potential PET-MAD began 18 scans and 40 guesses with the bonds half made, and refined the lowest, which it also tried at 24 other places. Another learned potential climbed from 32 copies of the lowest tops. DFT tried 4 of the lowest paths, and a lower one may exist. Moves between sites and conformers are taken to be faster than the step. One calculator jumped between all these structures, which is the likely cause of any warning on its trajectory's energy.", "known_errors": ["Against 15 barriers of small molecules on Ru, Rh, Ir and NiAl, derived from measurements (three are those of functionals that match molecular beams, one of them RPBE), the mean absolute error was 0.41 eV (46% of the mean size) in rev-vdW-DF2, 0.50 (55%) in r²SCAN+rVV10, 0.35 (39%) in optB88-vdW and 0.16 (18%) in RPBE. On average rev-vdW-DF2 put the 7 from the gas 0.56 eV (77%) too low, the 5 splittings on the surface 0.29 eV (31%) too low and the 3 recombinations 0.28 eV (22%) too high. In rev-vdW-DF2, 29 differences between them of over 0.2 eV (0.87 on average) were 58% off, and 86% had the right sign. So rev-vdW-DF2 missed our pass mark (0.2 eV and 25%, with differences under 50% off and 85% right in sign). RPBE met it. Trends between faces are barely tested. No measured case had a halogen, a precursor or a large ligand, or was on Mo or a silicide.", "A random 162 steps were searched again on PET-MAD alone, about three times as hard and from another seed. In rev-vdW-DF2 its top was over 0.1 eV lower (about 14% of a typical barrier) in 24, and that much higher in 11. Only 10 of the lower ones were converged saddles that lead to the products, and those were at most 0.5 eV lower.", "As a test of the program alone, VASP made r²SCAN+rVV10 single points on the same structures for 1099 steps of smaller fragments without spin. Its barriers differed from our DFT code's by a mean 0.004 eV (0.6% of their mean size), and by at most 0.03."], "outcome": "The top is a saddle that was converged on DFT's forces, with a negative curvature along its mode. DFT relaxations from its two sides gave the structures before and after it. Those could stop at 0.05 eV/Å, so either may be a shelf and no true minimum.", "top_above_the_reactants_eV": {"rev-vdW-DF2": 1.43, "r²SCAN+rVV10": 1.46, "optB88-vdW": 1.46, "RPBE": 1.64, "range": "0.21 eV, 14% of their mean size (0.03 eV without RPBE)"}, "reaction_energy_eV": {"rev-vdW-DF2": 0.15, "r²SCAN+rVV10": 0.05, "optB88-vdW": 0.2, "RPBE": 0.25, "range": "0.20 eV, 123% of their mean size (0.15 eV without RPBE)", "signs": "agree"}, "rates": {"about": "By transition-state theory, at kT/h over the highest in free energy of the top and the two sides, with no tunnelling, diffusion or count of equivalent paths. Where two fragments meet, a constant is per site, and is to be multiplied by both coverages. The adsorbate's atoms vibrate harmonically on a rigid slab, with imaginary modes and those under 50 cm⁻¹ raised to that, which understates the entropy of what is loosely bound.", "°C": [200, 300, 400], "forward": {"rev-vdW-DF2_zero_point_change_to_the_top_eV": -0.14, "rev-vdW-DF2_prefactor_over_the_top_at_300_°C_per_s": "9.3e+11", "log10_rate_constant_per_s": {"rev-vdW-DF2": [-1.8, 0.6, 2.3], "r²SCAN+rVV10": [-2.1, 0.4, 2.1], "optB88-vdW": [-2.2, 0.3, 2.1], "RPBE": [-4.1, -1.3, 0.7], "range": [2.3, 1.9, 1.6], "range_without_RPBE": [0.4, 0.3, 0.2]}}, "backward": {"rev-vdW-DF2_zero_point_change_to_the_top_eV": -0.11, "rev-vdW-DF2_prefactor_over_the_top_at_300_°C_per_s": "2.9e+12", "log10_rate_constant_per_s": {"rev-vdW-DF2": [0.0, 2.2, 3.7], "r²SCAN+rVV10": [-1.4, 1.0, 2.7], "optB88-vdW": [0.2, 2.3, 3.8], "RPBE": [-1.2, 1.2, 2.9], "range": [1.6, 1.3, 1.1], "range_without_RPBE": [1.6, 1.3, 1.1]}}}, "in_rev-vdW-DF2": {"apart": {"CH3C(O)NC*": "C to 4 Ru; N to 1 Ru; O to 1 Ru", "O*": "O to 2 Ru", "CH2C(O)NC*": "C to 3 Ru; N to 1 Ru; C to 2 Ru; C to 1 Ru; O to 1 Ru", "OH*": "O to 2 Ru"}, "along_the_path": {"before": {"eV_against_the_top_on_the_structures_mesh": -0.78, "parting_C4–H6_Å": 1.11, "forming_H6–O9_Å": 2.19, "bonded": "C to 3 Ru; N to 2 Ru; O to 1 Ru; O to 3 Ru"}, "top": {"eV_against_the_top_on_the_structures_mesh": 0.0, "parting_C4–H6_Å": 1.54, "forming_H6–O9_Å": 1.14, "bonded": "C to 3 Ru; N to 2 Ru; O to 1 Ru; O to 3 Ru"}, "after": {"eV_against_the_top_on_the_structures_mesh": -0.06, "parting_C4–H6_Å": 2.06, "forming_H6–O9_Å": 1.0, "bonded": "C to 3 Ru; N to 2 Ru; O to 1 Ru; O to 3 Ru"}}, "at_the_top": {"bonds_to_the_slab_Å": {"C1–Ru(s)": [1.98, 2.02, 2.11], "N2–Ru(s)": [2.21, 2.22], "O8–Ru(s)": [2.14], "O9–Ru(s)": [2.11, 2.12, 2.16]}, "own_bonds_Å": {"C1–N2": 1.37, "N2–C3": 1.44, "C3–C4": 1.39, "C4–H5": 1.09, "C4–H7": 1.09, "C3–O8": 1.29, "H6–O9": 1.14}, "bader_charge_e": -1.71, "bader_charges_e": {"C1": -0.01, "N2": -1.09, "C3": 1.02, "C4": -0.14, "H5": 0.05, "H6": 0.48, "H7": 0.05, "O8": -1.07, "O9": -1.0}, "work_function_eV": {"clean": 4.87, "with_it": 4.83}, "d_band_centre_of_the_bonded_atoms_when_clean_eV": -1.45, "largest_move_of_a_slab_atom_Å": 0.2, "wavenumbers_cm-1": "750i 106 133 236 264 267 278 346 361 380 492 549 594 633 674 749 824 943 983 1125 1163 1188 1255 1377 1573 3027 3125", "structure_Å": "C1 0.00 0.00 -0.09; N2 1.01 -0.01 0.83; C3 0.97 -0.95 1.93; C4 -0.17 -1.08 2.71; H5 -0.75 -0.17 2.87; H6 -1.24 -1.61 1.75; H7 -0.12 -1.79 3.54; O8 2.04 -1.68 1.94; O9 -2.03 -1.81 0.95; Ru(s) 0.10 1.35 -1.53; Ru(s) 0.41 -1.49 -1.53; Ru(s) -1.94 -0.33 -0.57; Ru(s) 2.34 1.51 -0.08; Ru(s) 2.65 -1.21 -0.06; Ru(s) -1.69 -3.05 -0.73; Ru(s) -3.96 -1.91 -0.01"}}, "run_times": ["a search for a fragment's poses with the learned potential PET-MAD (88 atoms): 1,389 s on 16 vCPUs (Intel Xeon).", "a search for a step's saddles with the learned potential PET-MAD (89 atoms): 1,918 s on 16 vCPUs (AMD EPYC).", "rev-vdW-DF2 search for a saddle and its ends in our DFT code, with the learned potential PET-MAD choosing the steps, 2 runs (89 atoms): 534 to 1,312 s each on 16 vCPUs (AMD EPYC).", "rev-vdW-DF2 relaxation of a slab in our DFT code (80 atoms): 45 s on 16 vCPUs (AMD EPYC).", "rev-vdW-DF2 single point on a slab in our DFT code, with a search for lower electronic states, 3 runs (80 to 89 atoms): 31 to 516 s each on 16 vCPUs (AMD EPYC).", "r²SCAN+rVV10 single point on a slab in our DFT code, with a search for lower electronic states, 2 runs (80 to 89 atoms): 170 to 360 s each on 16 vCPUs (AMD EPYC, Intel Xeon).", "optB88-vdW single point on a slab in our DFT code, with a search for lower electronic states, 2 runs (80 to 89 atoms): 45 to 101 s each on 16 vCPUs (AMD EPYC).", "RPBE single point on a slab in our DFT code, with a search for lower electronic states, 2 runs (80 to 89 atoms): 39 to 92 s each on 16 vCPUs (AMD EPYC, Intel Xeon).", "searches for saddles and their ends with a learned potential, and not DFT (89 atoms): 39 s on one shared H100.", "rev-vdW-DF2 force constants of an adsorbate by finite differences in our DFT code, 2 runs (89 atoms): 563 to 789 s each on 16 vCPUs (AMD EPYC)."]}